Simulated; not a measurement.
{"formula": "K2Tl2PbCl6", "space_group": "C2/m", "property": "relaxed structure and formation energy", "method": {"name": "r²SCAN+rVV10", "program": "dft"}, "notes": ["A learned potential took the relaxation's first steps, and DFT finished it. No distortion of lower symmetry was looked for, except any that an order of spins or orbitals brings, so the crystal may be unstable against one.", "The values with spin–orbit coupling rest on a further run, with no atom moved. All the others leave it out. In our tests on four compounds of Pb, formation energies lay 0.12 eV per atom below measured enthalpies on average without the coupling, and 0.03 below with it.", "The hull is built from a list of measured and predicted phases of these elements, in the same method. Most of those were relaxed by a learned potential and then loosely by DFT, which in a few left the potential's cell as it was.", "Without spin–orbit coupling, which lowers free atoms of Tl, Pb, Bi and Po, the cohesive energy is too high.", "A label such as Cl1 counts that element's sites, in the structure's order.", "The formation energy is relative to bcc K, hcp Tl, fcc Pb and Cl₂ molecules.", "Our list of phases has no other structure of this formula, so none was compared.", "Without spin–orbit coupling, the gap in r²SCAN+rVV10 of a halide of Tl or Pb is typically about 10% too narrow.", "With spin–orbit coupling a gap in r²SCAN+rVV10 is usually too narrow, so it needn't be nearer the real one than the gap without."], "values": {"formation_energy_eV_per_atom": -1.633, "energy_above_hull_meV_per_atom": 49, "cohesive_energy_eV_per_atom": 3.23, "band_gap_eV": 3.6, "gap_is_direct": false, "least_direct_gap_eV": 3.7, "density_g_per_cm3": 4.15, "volume_Å3_per_atom": 33.0, "magnetic_order": "none", "formation_energy_with_spin_orbit_eV_per_atom": -1.572, "band_gap_with_spin_orbit_eV": 3.09, "least_direct_gap_with_spin_orbit_eV": 3.2, "dimensions_of_bonding": 3, "is_polar": false, "nearest_neighbours_Å": {"Pb–Cl": 2.9, "K–Cl": 3.08, "Tl–Cl": 3.17}, "neighbours": {"K": "6 Cl (2 at 3.08, 2 at 3.10 and 2 at 3.11 Å) [KCl₆ octahedron, angles 82 to 99°]", "Tl": "6 Cl (2 at 3.17, 2 at 3.19 and 2 at 3.22 Å) [TlCl₆ octahedron, angles 81 to 99°]", "Pb": "6 Cl at 2.90 Å [PbCl₆ octahedron]", "Cl1": "1 Pb at 2.90 Å, 2 K at 3.10 Å and 2 Tl at 3.17 Å", "Cl2": "1 Pb at 2.90 Å, 2 K at 3.08 and 3.11 Å and 2 Tl at 3.19 and 3.22 Å"}, "lowest_mixture_of_other_formulas": [{"formula": "K3PbCl5", "space_group": "Pnma", "share_of_atoms": 0.491, "formation_energy_eV_per_atom": -2.026, "structure_is_by_analogy": true}, {"formula": "TlCl", "space_group": "Pm-3m", "share_of_atoms": 0.364, "formation_energy_eV_per_atom": -1.214, "structure_is_from": "the Materials Project"}, {"formula": "KPb2Cl5", "space_group": "P2_1/c", "share_of_atoms": 0.145, "formation_energy_eV_per_atom": -1.688, "structure_is_from": "the Materials Project"}], "energy_above_that_mixture_meV_per_atom": 49}, "structure": {"cell": {"a": 7.799, "b": 12.972, "c": 7.6, "beta": 109.22}, "sites": [["K", "4g", 0, 0.3407, 0], ["Tl", "4h", 0, 0.178, 0.5], ["Pb", "2a", 0, 0, 0], ["Cl", "4i", 0.2238, 0, 0.7616], ["Cl", "8j", 0.2289, 0.1607, 0.2225]], "relaxed_in": "r²SCAN+rVV10", "before_relaxation": {"source": "a calculated one from the Alexandria database", "space_group": "C2/m", "cell": {"a": 7.959, "b": 13.232, "c": 7.815, "beta": 109.63}, "sites": [["K", "4g", 0, 0.3398, 0], ["Tl", "4h", 0, 0.176, 0.5], ["Pb", "2a", 0, 0, 0], ["Cl", "4i", 0.221, 0, 0.7683], ["Cl", "8j", 0.2255, 0.1607, 0.2225]]}}, "notes_on_the_results": {"notes": ["Through its 6 Cl, Tl shares edges with 3 Tl and 2 Pb, and corners with 2 Pb. Through its 6 Cl, Pb shares edges with 4 Tl, and corners with 4 Tl. That count leaves out K.", "No moments survive from a start with parallel spins.", "The band gap is indirect, from a point near k = (0.25, 0.08, −0.28) to the zone-boundary point k = (0, 1, 0). The least direct gap lies at the zone-boundary point k = (0, 1, 0). Here k is in the reciprocal axes of the conventional cell."], "on_the_method": {"known_error": "On compounds with a large volume per atom in our tests, it missed measured formation enthalpies by 0.06 eV per atom and volumes by 1.7% on average. Its competing phases and elements may have used any of our builds. Put on one zero, their energies agreed within 0.13 meV per atom in nine of ten, but about one magnetic run in fifty ended in another state."}}, "run_times": {"relaxation_and_ground_state": ["The learned potential PET-MAD, first guess at the structure, which DFT may not use (11 atoms): 15 s on 4 vCPUs (AMD EPYC).", "r²SCAN+rVV10 single point, 2 runs (11 atoms, 3×3×3 k-mesh): 18 s and 30 s (spin-polarised) on 4 vCPUs (Intel Xeon).", "r²SCAN+rVV10 relaxation, 2 runs (11 atoms): 8 s (3×3×3 k-mesh, 6 steps) and 11 s (96 k-points, 2 steps) on 16 vCPUs.", "r²SCAN+rVV10 single point with band energies (11 atoms, 3×3×3 k-mesh, bands at 73 k-points): 8 s on 16 vCPUs (Intel Xeon).", "r²SCAN+rVV10 single point with band energies (11 atoms, 3×3×3 k-mesh, bands at 20 k-points): 25 s on 4 vCPUs (Intel Xeon).", "r²SCAN+rVV10+SOC single point with band energies, 2 runs (11 atoms, 3×3×3 k-mesh): 11 s (bands at 12 k-points) and 18 s (with a search for the band edges over many further k-points) on 16 vCPUs (Intel Xeon).", "Together these used 21 vCPU-minutes."]}}